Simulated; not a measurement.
{"formula": "BiInSn2S5", "space_group": "Cmc2_1", "property": "orbital make-up of the electronic states", "method": {"name": "r²SCAN+rVV10, with Löwdin's projections of the states", "program": "our DFT code", "known_error": "In our tests on 61 crystals, our DFT code and VASP agreed within 0.05 eV on a centre and 1 point on a share nine times in ten, but another choice of orbitals often changes a share by 10 to 60% of itself, and typically moves a centre by 0.1 eV, or by 0.3 for an early metal's d and 0.7 for a metal's p."}, "notes": ["Our DFT code projects the states on free atoms' orbitals, made orthogonal by Löwdin's method, and our own script averages over energy, so counts and shares are approximate.", "A shell's centre is the mean energy of the middle 80% of its filled states, over all its element's atoms, and its marks are the means around their 10% and 90% points. Its count includes its share of the bonds, so a formally empty shell has one too.", "Energies are from the valence-band top, and states are counted down to −17 eV. A shell may have gaps between its marks, so its centre is a mean and needn't be a level. Weight in a distant band can pull a mark far out, and the centre too.", "The shares of the highest filled and the lowest empty state are means over any states that are degenerate with them. Those within 0.3 eV can differ, since a flatter band nearby can outweigh that state.", "The rest of the states lies in shells that aren't named, such as most elements' outer s, or in no orbital, as between the atoms.", "These states are calculated without spin–orbit coupling, which would split Bi 6p, In 5p and Sn 5p.", "The remaining notes are on the crystal's structure and ground state.", "Without spin–orbit coupling, the gap in r²SCAN+rVV10 of a compound of Pb, Bi or Po can be far wider than the real one, as it is in PbTe and Bi₂Te₃.", "With spin–orbit coupling a gap in r²SCAN+rVV10 is usually too narrow, so it needn't be nearer the real one than the gap without."], "structure": {"cell": {"a": 3.944, "b": 17.639, "c": 12.888}, "sites": [["Bi", "4a", 0, 0.2023, 0], ["In", "4a", 0, 0.4598, 0.4087], ["Sn", "4a", 0, 0.1331, 0.292], ["Sn", "4a", 0, 0.1327, 0.646], ["S", "4a", 0, 0.0361, 0.0248], ["S", "4a", 0, 0.2875, 0.6574], ["S", "4a", 0, 0.3219, 0.3503], ["S", "4a", 0, 0.3567, 0.0042], ["S", "4a", 0, 0.4682, 0.749]], "relaxed_in": "r²SCAN+rVV10", "starting_structure": "a calculated one from the Alexandria database"}, "values": {"filled_shells": {"Bi 6s": {"electrons_per_atom": 2.0, "centre_eV": -10.13, "lower_mark_eV": -14.1, "upper_mark_eV": -2.4}, "Bi 6p": {"electrons_per_atom": 2.2, "centre_eV": null, "lower_mark_eV": null, "upper_mark_eV": -2.2}, "In 5s": {"electrons_per_atom": 1.0, "centre_eV": -6.81, "lower_mark_eV": -13.4, "upper_mark_eV": -4.1}, "In 5p": {"electrons_per_atom": 1.6, "centre_eV": null, "lower_mark_eV": null, "upper_mark_eV": -2.0}, "Sn 5s": {"electrons_per_atom": 1.9, "centre_eV": -5.37, "lower_mark_eV": -8.5, "upper_mark_eV": -0.7}, "Sn 5p": {"electrons_per_atom": 1.6, "centre_eV": null, "lower_mark_eV": null, "upper_mark_eV": -1.0}, "S 3p": {"electrons_per_atom": 4.6, "centre_eV": -2.75, "lower_mark_eV": -5.6, "upper_mark_eV": -1.0}}, "shares_within_0.3_eV_of_the_valence_band_top_percent": {"S 3p": 63, "Sn 5s": 23, "Sn 5p": 6, "Bi 6s": 3, "Bi 6p": 2, "In 5p": 1, "the rest": 3}, "shares_within_0.3_eV_of_the_conduction_band_bottom_percent": {"Sn 5p": 48, "Bi 6p": 19, "S 3p": 13, "In 5p": 2, "In 5s": 1, "Sn 5s": 1, "the rest": 15}, "shares_of_the_highest_filled_state_percent": {"S 3p": 62, "Sn 5s": 24, "Sn 5p": 4, "Bi 6s": 4, "Bi 6p": 1, "In 5p": 1, "the rest": 4}, "shares_of_the_lowest_empty_state_percent": {"Sn 5p": 37, "Bi 6p": 29, "S 3p": 7, "In 5p": 3, "In 5s": 2, "Sn 5s": 1, "the rest": 21}}, "ground_state": {"method": "r²SCAN+rVV10", "program": "our DFT code", "energy_above_hull_meV_per_atom": 62, "magnetic_order": "none"}, "notes_on_the_results": {"notes": ["Part of Bi 6p lies far down, among the s bands, which pull its lower mark down to −12.6 eV, and can pull its centre too, which comes out at −4.74 eV, so neither is given as a value.", "Part of In 5p lies far down, among the s bands, which pull its lower mark down to −13.3 eV, and can pull its centre too, which comes out at −6.52 eV, so neither is given as a value.", "Part of Sn 5p lies far down, among the s bands, which pull its lower mark down to −12.6 eV, and can pull its centre too, which comes out at −3.98 eV, so neither is given as a value."]}, "run_times": {"this_property": ["Our DFT code, r²SCAN+rVV10 single point with density of states (18 atoms, 147 k-points, 1,125-point k-mesh for the density of states): 2.3 min on 16 vCPUs (AMD EPYC)."]}}